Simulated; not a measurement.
{"formula": "ScTi4Rh5", "space_group": "P4/mmm", "property": "plasma frequency and Fermi velocity", "method": {"name": "r²SCAN", "program": "The DFT code and BoltzTraP2 26.3.1", "known_error": "In our tests on 28 metals, its plasma frequencies missed the measured ones by 13% in the median and were mostly too high, most of all in the magnets Fe and FeSn, at 1.7 and 2.6 times the measured."}, "notes": ["BoltzTraP2 interpolated the bands from 2240 irreducible k-points. The sums over the Fermi surface are at 300 K, without spin–orbit coupling. The plasma frequency is Drude's, unscreened. All electrons are taken to have one mean free path λ, which isn't calculated. Correlations that make electrons heavier are left out."], "structure": {"cell": {"a": 3.028, "c": 16.516}, "sites": [["Sc", "1a", 0, 0, 0], ["Ti", "2g", 0, 0, 0.2058], ["Ti", "2g", 0, 0, 0.4023], ["Rh", "1d", 0.5, 0.5, 0.5], ["Rh", "2h", 0.5, 0.5, 0.1147], ["Rh", "2h", 0.5, 0.5, 0.3061]], "relaxed_in": "r²SCAN", "starting_structure": "a calculated one from the Alexandria database"}, "values": {"plasma_frequency_eV": 4.03, "rms_fermi_velocity_1e5_m_per_s": 3.01, "resistivity_times_mean_free_path_1e-16_ohm_m2": 9.92, "lowest_plasma_frequency_eV": 3.54, "highest_plasma_frequency_eV": 4.26, "resistivity_times_mean_free_path_along_best_axis_1e-16_ohm_m2": 8.97, "resistivity_times_mean_free_path_along_worst_axis_1e-16_ohm_m2": 12.6}, "ground_state": {"method": "r²SCAN", "program": "dft", "energy_above_hull_meV_per_atom": 26, "magnetic_order": "none"}, "notes_on_the_results": {"notes": ["The plasma frequency is 4.26 eV in the ab plane and 3.54 along c, with a root mean square of 4.03. On their own k-mesh, these sums have 1.04 states per eV and atom at the Fermi level.", "The resistivity times λ is 8.97 × 10⁻¹⁶ Ω m² in the ab plane and 12.6 along c, with a harmonic mean of 9.92."]}, "run_times": {"this_property": ["r²SCAN single point with band energies (10 atoms, 324 k-points, bands at 63 k-points): 17 s on 4 vCPUs (AMD EPYC).", "r²SCAN single point with band energies, 10 runs (10 atoms, 324 k-points): from 10 s (bands at 144 k-points) to 20 s (bands at 900 k-points) on 16 vCPUs (AMD EPYC), summing to 2.7 min.", "BoltzTraP2, band interpolation and Boltzmann transport, 5 runs (10 atoms, 10 bands): from 4 s (63 irreducible k-points) to 30 s (2,240 irreducible k-points) on 4 vCPUs (AMD EPYC), summing to 52 s.", "Together these used 48 vCPU-minutes."]}}